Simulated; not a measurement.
{"formula": "Er", "space_group": "P6_3/mmc", "property": "the elastic constants, and the bulk, shear and Young's moduli", "method": {"name": "small strains, starting from the crystal as relaxed in SCAN", "program": "VASP 6.6.1", "run_in": "SCAN", "as_run": ["VASP strained the relaxed crystal, in SCAN."], "in_general": "The cell is strained slightly along each independent direction, its atoms are relaxed, and the elastic constants are read from the stresses, in the ground state's own method and magnetic order. The moduli are Hill's means for a dense polycrystal at 0 K. They say how a perfect crystal gives at first, and nothing of when it yields or breaks. Our DFT code, VASP or ABINIT gives the forces and stresses, and our own scripts fit the constants to them. Outside our DFT code they also relax the atoms, and they correct VASP's stress for its cutoff.", "caveats": ["Our PAW files hold the 4f electrons of Er in the core, as those of a trivalent ion, so its 4f moments and levels are left out unless a method treats that shell by name."]}, "notes": ["VASP strained the relaxed crystal, in SCAN."], "caution": "Some of these results are doubtful; see the notes after them.", "values": {"bulk_modulus_in_GPa": null, "shear_modulus_in_GPa": null, "Young's_modulus_in_GPa": null}, "structure": {"cell": {"a": 3.526, "c": 5.545}, "sites": [["Er", "2c", "1/3", "2/3", 0.25]], "relaxed_in": "SCAN", "starting_structure": "a measured one from the Crystallography Open Database"}, "notes_on_the_results": {"notes": ["Stiffness: no reliable result. A strained cell lies 1.1 meV per atom higher than it would if its stress were linear in the strain, so the stresses give no reliable elastic constants. That can happen where a strain lets an open shell's orbitals or spins settle into another state, or where the crystal is near an instability.", "A linear fit to the stresses all the same gives, in GPa, C₁₁ = 87.6, C₁₂ = 27.9, C₁₃ = 26.5, C₃₃ = 51.4, C₄₄ = 29.6 (atoms relaxed under strains of about 2%, x along a and y in the plane of a and b). Hill's mean of those gives a bulk modulus of 41.7 GPa and a shear modulus of 26.8 GPa. These numbers may be far off, and don't count as results."]}, "run_times": {"this_calculation": ["The learned potential PET-OMat, finite-difference Hessian to precondition DFT's relaxation, 5 runs (2 atoms): 1 to 8 s each on 4 vCPUs (Intel Xeon), summing to 19 s.", "VASP, SCAN relaxation in a fixed cell for the elastic constants, 3 runs (2 atoms, 7,935 k-points, spin-polarised, 1 step): 2.9 to 50 min each on 16 vCPUs, summing to 56 min.", "VASP, SCAN relaxation in a fixed cell for the elastic constants, 2 runs (2 atoms, 7,935 k-points, spin-polarised, 3 steps): 1.7 to 2.8 h each on 32 vCPUs.", "Together these used 158 vCPU-hours."]}}